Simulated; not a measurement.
{"formula": "NaRuO2", "space_group": "C2/m", "property": "plasma frequency and Fermi velocity", "method": {"name": "r²SCAN", "program": "The DFT code and BoltzTraP2 26.3.1", "known_error": "In our tests on 28 metals, its plasma frequencies missed the measured ones by 13% in the median and were mostly too high, most of all in the magnets Fe and FeSn, at 1.7 and 2.6 times the measured."}, "notes": ["BoltzTraP2 interpolated the bands from 11425 irreducible k-points. The sums over the Fermi surface are at 300 K, without spin–orbit coupling. The plasma frequency is Drude's, unscreened. All electrons are taken to have one mean free path λ, which isn't calculated. Correlations that make electrons heavier are left out.", "These are the figures of the magnetic order that is given, and can change much with that order.", "The remaining notes are on the crystal's structure and ground state.", "Without a U, r²SCAN can turn an insulating oxide or halide with moments into a metal.", "r²SCAN can give a metal moments that are too large, or that the real one lacks, and can choose the wrong order."], "caution": "Some of these results are doubtful; see the notes after them.", "structure": {"cell": {"a": 5.548, "b": 2.983, "c": 5.48, "beta": 108.26}, "sites": [["Na", "2a", 0, 0, 0], ["Ru", "2d", 0, 0.5, 0.5], ["O", "4i", 0.2377, 0, 0.7048]], "relaxed_in": "r²SCAN", "starting_structure": "a measured one from the Crystallography Open Database"}, "values": {"plasma_frequency_eV": 0.64, "rms_fermi_velocity_1e5_m_per_s": 1.64, "resistivity_times_mean_free_path_1e-16_ohm_m2": 219, "lowest_plasma_frequency_eV": 0.17, "highest_plasma_frequency_eV": 0.89, "resistivity_times_mean_free_path_along_best_axis_1e-16_ohm_m2": 121, "resistivity_times_mean_free_path_along_worst_axis_1e-16_ohm_m2": null, "spin_polarisation_of_current_percent": -100}, "ground_state": {"method": "r²SCAN", "program": "dft", "energy_above_hull_meV_per_atom": 62, "magnetic_order": "ferromagnetic", "kind_of_order_is_decided_in_this_method": false}, "notes_on_the_results": {"notes": ["The plasma frequency is 0.89 eV along b, 0.66 along a and 0.17 normal to the ab plane, with a root mean square of 0.64.", "The resistivity times λ is 121 × 10⁻¹⁶ Ω m² along b, 200 along a and 2400 normal to the ab plane, with a harmonic mean of 219. A product of over 999 isn't given as a value, since it is only rough, and the k-mesh's noise can make it far too low.", "The mean plasma frequency is 0.00 eV for the majority spin and 0.64 eV for the minority spin, which add in squares. In these sums the two spins have 0.00 and 0.06 states per eV and atom. With one relaxation time, the current's spin polarisation is 100%, in favour of the minority spin.", "These figures aren't quite converged: between the two densest k-meshes that were used, the lowest, the middle and the highest plasma frequency differ by 0.01, 0.02 and 0.04 eV, and their root mean square by 4%.", "A plasma frequency under 0.2 eV may be mostly the k-mesh's noise.", "In this method it has few carriers, whose number rests on a slight overlap of the bands, so these figures are only rough.", "The remaining notes are on the crystal's structure and ground state.", "The crystal's relaxation began in space group R-3m with 4 atoms in the primitive cell, and didn't keep that symmetry.", "The magnetic order is undecided, since an order that lay near or below parallel spins in rougher runs has no final run on this structure.", "The ground state leaves out spin–orbit coupling, which is strong on Ru, and can change or remove the moments, and with them the order and any gap."]}, "run_times": {"this_property": ["r²SCAN single point with band energies, 15 runs (4 atoms, 5,184 k-points, spin-polarised): from 14 s (bands at 320 k-points) to 38 s (bands at 1,295 k-points) on 16 vCPUs, summing to 6.0 min.", "BoltzTraP2, band interpolation and Boltzmann transport, 2 runs (4 atoms, 3 bands): 5 s (523 irreducible k-points) and 7 s (1,352 irreducible k-points) on 4 vCPUs (AMD EPYC).", "BoltzTraP2, band interpolation and Boltzmann transport, 2 runs (4 atoms, 3 bands): 43 s (3,885 irreducible k-points) and 5.0 min (11,425 irreducible k-points) on 32 vCPUs (AMD EPYC).", "Together these used 4.6 vCPU-hours."]}}